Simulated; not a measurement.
{"formula": "SrCa3S4", "space_group": "P4/mmm", "property": "Bader charges", "method": {"name": "r²SCAN, with Bader's analysis of the density", "program": "our DFT code", "known_error": "In our tests on over 100 crystals, our DFT code's and VASP's mean charges of an element differed by 0.01 e in the median, and by about 0.3 e at most, in perchlorates, where our DFT code's match a calculation with all the electrons."}, "notes": ["A Bader charge is not an oxidation state: in a salt it's usually smaller, and in an alloy it also counts how the atoms share the space.", "Our own script averages the atoms' charges, and gives any maximum of the density on a bond between two like atoms of a non-metal or metalloid to those atoms.", "The remaining notes are on the crystal's structure and ground state.", "The gap in r²SCAN is typically 20 to 30% too narrow, by our tests."], "caution": "The crystal's structure or ground state is in some doubt; see the notes after the results.", "values": {"mean_charges_e": {"Sr": 1.5, "Ca": 1.53, "S": -1.52}, "mean_basin_volumes_Å3": {"Sr": 17.7, "Ca": 13.7, "S": 33.9}}, "structure": {"cell": {"a": 4.1, "c": 11.565}, "sites": [["Sr", "1a", 0, 0, 0], ["Ca", "1b", 0, 0, 0.5], ["Ca", "2h", 0.5, 0.5, 0.2545], ["S", "1c", 0.5, 0.5, 0], ["S", "1d", 0.5, 0.5, 0.5], ["S", "2g", 0, 0, 0.2566]], "relaxed_in": "r²SCAN", "starting_structure": "a calculated one from the Open Quantum Materials Database"}, "ground_state": {"method": "r²SCAN", "program": "our DFT code", "energy_above_hull_meV_per_atom": 21, "magnetic_order": "none"}, "notes_on_the_results": {"notes": ["The remaining notes are on the crystal's structure and ground state.", "Another structure of this formula, one from Alexandria in space group Cmmm, lies 6 meV per atom below the crystal."]}, "run_times": {"this_property": ["Our DFT code, r²SCAN single point with Bader charges (8 atoms, 196 k-points): 8 s on 4 vCPUs (AMD EPYC)."]}}